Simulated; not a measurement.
{"material": "GaN with Mg on 8.33% of the cation sites and Zr on 8.33% of the cation sites, stress-free", "series": ["Wurtzites with 4 Mg on cation sites and 4 Zr on cation sites, in a cell of 48 formula units, stress-free: the host changes", "GaN with 4 Mg on cation sites and 4 X on cation sites, in a cell of 48 formula units, stress-free: the element X changes", "GaN with n Mg on cation sites and n Zr on cation sites, in a cell of 48 formula units, stress-free: the number n changes", "GaN with 4 X on cation sites and 4 Zr on cation sites, in a cell of 48 formula units, stress-free: the element X changes"], "method": "Plane-wave PAW DFT in our DFT code, with static nuclei, in a neutral periodic cell of 48 formula units, Ga40Mg4Zr4N48. Structures were searched with the learned potential PET-MAD, which also proposed the steps, and relaxed on r²SCAN+rVV10's forces at the k-point (¼, ¼, ¼). Values in r²SCAN, PBEsol and LDA are each relaxed again in that functional, on its own lattice, and HSE06's are single points on the r²SCAN+rVV10 structures. Energies, gaps and charges are taken on four k-points that include Γ, after a search for lower electronic states, which also tries spin in the main method, and in the others if the gap is narrow. A gap is between the last filled and the first empty level there, a defect's included. The smooth cutoff is centred at 570 eV, or 510 eV in HSE06. The cell's size and c/a are free, and it keeps its hexagonal shape. The cations are in one fixed quasi-random arrangement. Coordinations are Hoppe's effective ones, with their weighted bond lengths. The dopants' and vacancies' sites aren't searched again in the reversed state, so it can differ in energy. Uniform reversal is a climbing elastic band on which the columns of atoms along c are held in step. The atoms are otherwise free. A barrier is its top over the starting state. That top wasn't tested for a second unstable direction, so a lower way may lie beside it. The polarisation is half the charge that a reversal moves along c, by Berry phases. Those phases, and the images' and the reversed state's energies, are at (¼, ¼, ¼). The steepest slope is the field along c at which the band's own path would run downhill throughout. Nothing is relaxed in a field, so it only estimates the intrinsic coercive field. Real films switch by nuclei and moving walls, at lower fields. The free path holds no atoms, and its barrier depends on the cell's size. It was searched with PET-MAD, on which its way between the saddles rests. The other methods have only the saddle that is highest in the main one.", "known_errors": ["The checks against measurements give mean differences, for r²SCAN+rVV10 unless another method is named. Our marks were set beforehand. A value's is in brackets, and changes between compositions or stresses have to be within 50% of their size, with 80% going the right way.", "The polarisation, against the remanent one of AlScN, AlBN, AlYN, AlGdN, GaScN and ZnMgO films: 7% off on 15 values (mark 10%); the changes are 37% off; 6 of 6 go the right way. This met our marks.", "The steepest slope of a uniform reversal's energy against its polarisation, in stress-free cells, against alloy films' coercive fields: 4.0 times as large on 9 values (mark 50%). This missed our marks. In clamped AlScN it's 6 times. Films switch by nuclei and moving walls.", "That slope's relative changes, against those of coercive fields: the changes are 39% off; 12 of 14 go the right way. This met our marks.", "Barriers have no measured values. Other dopants weren't checked, nor the effects of vacancies.", "VASP's r²SCAN+rVV10 differs by 1% on 6 barriers (of 228 meV per formula unit on average).", "In undoped crystals, on 24 barriers (of 409 meV per formula unit on average), the differences from the RPA are 3% for r²SCAN+rVV10, 4% for r²SCAN, 8% for PBEsol, 4% for LDA and 2% for HSE06.", "The free path is searched twice, the second time harder, and the lower sound one is kept. ", "Our DFT code warns that the Berry phases' mesh is coarse, but 2×2×4 k-points changed 7 polarisations by 0.2% at most.", "Another quasi-random arrangement of the dopants changed 12 uniform barriers by 4% on average, and 19 meV per formula unit at most."], "starting_state": {"r²SCAN+rVV10": {"a_A": 3.232, "c_A": 5.192, "c_over_a": 1.606, "mean_u": 0.3808, "least_and_most_buckling_of_a_column_A": [0.45, 0.67], "volume_per_cation_site_A3": 23.49, "by_element": {"Ga": {"coordination": 4.0, "bond_A": 1.95, "bader_charge_e": 1.66}, "Mg": {"coordination": 4.0, "bond_A": 2.059, "bader_charge_e": 1.7}, "Zr": {"coordination": 4.0, "bond_A": 2.06, "bader_charge_e": 2.3}, "N": {"coordination": 3.9, "bond_A": 1.966, "bader_charge_e": -1.71}}}, "gap_eV": {"r²SCAN+rVV10": 2.29, "HSE06": 3.13}}, "uniform_reversal": {"by the layered hexagonal structure": {"motion": "Each buckled layer flattens, and buckles the other way.", "barrier_meV_per_formula_unit": {"r²SCAN+rVV10": 339.0, "r²SCAN": 346.5, "PBEsol": 319.8, "LDA": 330.6, "HSE06": 340.9}, "polarisation_uC_per_cm2": {"r²SCAN+rVV10": 125.9, "r²SCAN": 125.5, "PBEsol": 125.7, "LDA": 128.0}, "steepest_slope_as_a_field_there_and_back_MV_per_cm": {"r²SCAN+rVV10": [31.0, 29.6], "r²SCAN": [31.2, 29.5], "PBEsol": [29.3, 27.8], "LDA": [30.6, 29.0]}, "reversed_state's_energy_meV_per_formula_unit": {"r²SCAN+rVV10": 2.9, "r²SCAN": 3.0, "PBEsol": 3.0, "LDA": 3.0}, "r²SCAN+rVV10": {"anions'_mean_travel_against_the_cations_A": 1.235, "effective_charge_of_an_anion_over_that_travel_e": -2.99, "images": {"charge_switched_uC_per_cm2": [0.0, 6.7, 17.1, 33.7, 58.4, 89.9, 124.9, 159.4, 190.8, 216.0, 233.5, 244.5, 251.8], "energy_meV_per_formula_unit": [0.0, 17.0, 63.5, 135.3, 224.8, 306.1, 339.2, 307.1, 227.1, 138.2, 66.1, 19.4, 2.9], "largest_force_left_eV_per_A": 0.05}}, "top": {"r²SCAN+rVV10": {"a_A": 3.363, "c_A": 4.662, "c_over_a": 1.386, "mean_u": 0.499, "least_and_most_buckling_of_a_column_A": [0.0, 0.02], "volume_per_cation_site_A3": 22.82, "by_element": {"Ga": {"coordination": 3.7, "bond_A": 1.957, "bader_charge_e": 1.69}, "Mg": {"coordination": 4.3, "bond_A": 2.094, "bader_charge_e": 1.71}, "Zr": {"coordination": 4.4, "bond_A": 2.091, "bader_charge_e": 2.33}, "N": {"coordination": 3.7, "bond_A": 1.976, "bader_charge_e": -1.75}}}, "gap_eV": {"r²SCAN+rVV10": 1.77, "HSE06": 2.56}}}}, "lowest_free_path_found": {"search": "PET-MAD relaxed 10 paths, towards 1 reversed state. The one that was kept, by its r²SCAN+rVV10 top, began as the route by the layered hexagonal structure, taken by single columns. It has 18 high summits in PET-MAD, of which r²SCAN+rVV10 refined 1.", "barrier_meV_per_formula_unit": {"r²SCAN+rVV10": 102.6, "r²SCAN": 97.0, "PBEsol": 96.0, "LDA": 102.6, "HSE06": 93.4}, "r²SCAN+rVV10": {"barrier_eV_per_cell": 4.92, "barrier_over_the_lowest_uniform_one": 0.3, "columns_at_the_top": {"under a fifth of the way": 8, "on their way": 1, "over four fifths of the way": 15}}, "top": {"r²SCAN+rVV10": {"a_A": 3.246, "c_A": 5.264, "c_over_a": 1.622, "mean_u": 0.5377, "least_and_most_buckling_of_a_column_A": [-0.7, 0.64], "volume_per_cation_site_A3": 24.02, "by_element": {"Ga": {"coordination": 3.9, "bond_A": 1.947, "bader_charge_e": 1.66}, "Mg": {"coordination": 3.9, "bond_A": 2.055, "bader_charge_e": 1.7}, "Zr": {"coordination": 4.0, "bond_A": 2.057, "bader_charge_e": 2.3}, "N": {"coordination": 3.9, "bond_A": 1.962, "bader_charge_e": -1.72}}}, "gap_eV": {"r²SCAN+rVV10": 2.05, "HSE06": 2.87}}}, "changes": {"from": "GaN, stress-free", "the barrier to uniform reversal by the layered hexagonal structure, in meV per formula unit": {"r²SCAN+rVV10": -151.2, "r²SCAN": -148.9, "PBEsol": -148.3, "LDA": -156.4, "HSE06": -148.8, "methods_agree_on_the_sign": "yes"}, "the barrier on the lowest free path found, in meV per formula unit": {"r²SCAN+rVV10": -23.6, "r²SCAN": -23.0, "PBEsol": -22.5, "LDA": -24.0, "HSE06": -23.0, "methods_agree_on_the_sign": "yes"}, "the polarisation that reverses by the layered hexagonal structure, in μC/cm²": {"r²SCAN+rVV10": -8.3, "r²SCAN": -8.0, "PBEsol": -8.0, "LDA": -8.6, "methods_agree_on_the_sign": "yes"}}, "r²SCAN+rVV10_structure_at_the_top_by_the_layered_hexagonal_structure": {"cell_A": [[10.088, 0.0, 0.0], [0.0, 11.649, 0.0], [0.0, 0.0, 9.323]], "fractional_positions": {"Ga": "0.0039 0.9986 0.9699; 0.1681 0.2450 0.9700; 0.0006 0.1632 0.2185; 0.1670 0.4116 0.2126; 0.9946 0.9982 0.4709; 0.1613 0.2465 0.4708; 0.9995 0.1657 0.7224; 0.1623 0.4104 0.7277; 0.0033 0.5021 0.9649; 0.1650 0.7561 0.9507; 0.0045 0.6717 0.2206; 0.1658 0.9228 0.2315; 0.9972 0.5005 0.4767; 0.1626 0.7539 0.4885; 0.9995 0.6672 0.7204; 0.1643 0.9226 0.7094; 0.3309 0.9999 0.9691; 0.4971 0.2479 0.9589; 0.3334 0.1672 0.2307; 0.4962 0.4066 0.2126; 0.5054 0.2462 0.4822; 0.3324 0.1633 0.7103; 0.3325 0.4981 0.9548; 0.4980 0.7544 0.9475; 0.4986 0.9266 0.2204; 0.5034 0.7560 0.4930; 0.5021 0.9234 0.7204; 0.8335 0.2491 0.9611; 0.6639 0.1625 0.2087; 0.6704 0.9983 0.4708; 0.8309 0.2447 0.4798; 0.6664 0.1622 0.7319; 0.8370 0.4166 0.7223; 0.6646 0.5002 0.9516; 0.8395 0.7505 0.9637; 0.8356 0.9212 0.2085; 0.6684 0.4988 0.4912; 0.8365 0.7537 0.4777; 0.6734 0.6707 0.7217; 0.8343 0.9194 0.7323", "Mg": "0.3344 0.0010 0.4710; 0.5028 0.4109 0.7299; 0.3317 0.6695 0.7236; 0.6659 0.9987 0.9703", "Zr": "0.3289 0.6700 0.2139; 0.3320 0.4936 0.4862; 0.8342 0.4130 0.2196; 0.6667 0.6708 0.2203", "N": "0.0004 0.0018 0.2184; 0.1636 0.2481 0.2174; 0.9968 0.1642 0.4717; 0.1527 0.4107 0.4678; 0.9980 0.0024 0.7215; 0.1646 0.2472 0.7224; 0.9988 0.1665 0.9683; 0.1667 0.4149 0.9711; 0.0097 0.5062 0.2184; 0.1604 0.7591 0.2188; 0.9995 0.6649 0.4710; 0.1570 0.9152 0.4698; 0.0005 0.4997 0.7222; 0.1582 0.7563 0.7198; 0.0032 0.6660 0.9689; 0.1670 0.9179 0.9705; 0.3313 0.0032 0.2207; 0.5001 0.2455 0.2192; 0.3321 0.1780 0.4701; 0.5112 0.4121 0.4720; 0.3314 0.9991 0.7191; 0.5006 0.2389 0.7210; 0.3326 0.1660 0.9702; 0.4983 0.4176 0.9685; 0.3325 0.4908 0.2241; 0.4983 0.7629 0.2192; 0.3339 0.6730 0.4668; 0.5089 0.9155 0.4728; 0.3240 0.4947 0.7136; 0.5101 0.7530 0.7204; 0.3318 0.6651 0.9713; 0.4911 0.9143 0.9669; 0.6681 0.9993 0.2190; 0.8336 0.2405 0.2198; 0.6688 0.1638 0.4691; 0.8329 0.4153 0.4670; 0.6712 0.9997 0.7207; 0.8331 0.2519 0.7206; 0.6673 0.1751 0.9703; 0.8349 0.4188 0.9742; 0.6553 0.4945 0.2184; 0.8429 0.7549 0.2209; 0.6687 0.6652 0.4670; 0.8335 0.9154 0.4684; 0.6772 0.5054 0.7234; 0.8364 0.7520 0.7198; 0.6675 0.6679 0.9737; 0.8425 0.9122 0.9712"}}, "run_times": ["one route's r²SCAN+rVV10 relaxations and elastic bands in our DFT code, with starts and steps from PET-MAD (96 atoms): 778 s on 8 vCPUs (AMD EPYC).", "a search for paths with PET-MAD, and its r²SCAN+rVV10 saddles in our DFT code, 2 runs (96 atoms): 2,784 to 3,450 s each on 16 vCPUs (AMD EPYC, Intel Xeon).", "r²SCAN+rVV10 single points in our DFT code, with a search for lower electronic states and Bader charges (96 atoms): 650 s on 16 vCPUs (Intel Xeon).", "the phases, bands and saddle relaxed again in r²SCAN, in our DFT code, with steps from PET-MAD (96 atoms): 414 s on 8 vCPUs (AMD EPYC).", "r²SCAN single points in our DFT code, with a search for lower electronic states (96 atoms): 412 s on 16 vCPUs (AMD EPYC 9755).", "the phases, bands and saddle relaxed again in PBEsol, in our DFT code, with steps from PET-MAD (96 atoms): 614 s on 8 vCPUs (Intel Xeon).", "PBEsol single points in our DFT code, with a search for lower electronic states (96 atoms): 37 s on 16 vCPUs (AMD EPYC 9R45).", "the phases, bands and saddle relaxed again in LDA, in our DFT code, with steps from PET-MAD (96 atoms): 307 s on 8 vCPUs (AMD EPYC).", "LDA single points in our DFT code, with a search for lower electronic states (96 atoms): 111 s on 16 vCPUs (AMD EPYC 9755).", "HSE06 single points in our DFT code, with a search for lower electronic states (96 atoms): 42 s on one H100.", "r²SCAN+rVV10 single points in our DFT code, with a search for lower electronic states and Berry phases (96 atoms): 331 s on 16 vCPUs (AMD EPYC).", "r²SCAN single points in our DFT code, with a search for lower electronic states and Berry phases (96 atoms): 461 s on 16 vCPUs (AMD EPYC 9755).", "PBEsol single points in our DFT code, with a search for lower electronic states and Berry phases (96 atoms): 153 s on 16 vCPUs (Intel Xeon).", "LDA single points in our DFT code, with a search for lower electronic states and Berry phases (96 atoms): 134 s on 16 vCPUs (AMD EPYC 9755)."]}